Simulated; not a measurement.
{"formula": "Rb4ThMo4O16", "space_group": "C2/c", "property": "point defect", "of": {"defect": "Mo vacancy", "site_is_one_of": [["Mo", "8f", 0.0509, 0.2453, 0.474], ["Mo", "8f", 0.1637, 0.2176, 0.9182]]}, "method": {"name": "r²SCAN supercell at one k-point, searched from several starting structures in PBEsol, corrected for its size, and set against HSE06's band edges", "program": "VASP 6.6.1, with our DFT code for the band edges and the permittivity, and pydefect 0.10.1 for the correction"}, "notes": ["Charges from +2 to −6 were calculated, in a supercell of 100 atoms whose images lie 12.8 Å apart. There, at one mean-value k-point, away from Γ, VASP relaxed 72 defect structures with PBEsol, and then, with r²SCAN, the best at each charge that the defect held. A relaxation stops, often at its first step in the second functional, once it is predicted to gain under 4 meV more in the first or 8 meV in the second, and that gain is counted. One that runs out of steps may have up to 50 meV left. The size correction (after Kumagai and Oba) uses a static permittivity of 7.3 to 10.3 by axis.", "Each charge's spin was chosen at a k-point that splits degenerate levels, and in PBEsol unless another came close there, so a higher one may be the true one. Only the nearest neighbours are listed, so longer bonds may be left out.", "The remaining notes are on the crystal's structure and ground state.", "In a wide-gap oxide of Ti, V, Nb, Ta, Mo or W, the gap in r²SCAN is typically 0 to 15% below the measured edge of absorption, by our tests."], "caution": "Some of these results are doubtful; see the notes after them.", "values": {"stable_charges": null, "transition_levels": null, "formation_energy_with_fermi_level_at_valence_band_top_eV": null, "formation_energy_with_fermi_level_in_mid_gap_eV": null}, "structure": {"cell": {"a": 26.921, "b": 6.39, "c": 11.408, "beta": 114.05}, "sites": [["Rb", "8f", 0.1106, 0.2483, 0.2058], ["Rb", "8f", 0.2253, 0.2523, 0.6494], ["Th", "4e", 0, 0.7475, 0.25], ["Mo", "8f", 0.0509, 0.2453, 0.474], ["Mo", "8f", 0.1637, 0.2176, 0.9182], ["O", "8f", 0.0027, 0.0535, 0.381], ["O", "8f", 0.0318, 0.362, 0.5919], ["O", "8f", 0.0554, 0.4408, 0.3678], ["O", "8f", 0.0911, 0.1583, 0.8393], ["O", "8f", 0.114, 0.1328, 0.5546], ["O", "8f", 0.1806, 0.4221, 0.8389], ["O", "8f", 0.1834, 0.2852, 0.0804], ["O", "8f", 0.1976, 0.01, 0.4051]], "relaxed_in": "r²SCAN", "starting_structure": "a measured one from the Crystallography Open Database"}, "ground_state": {"method": "r²SCAN", "program": "our DFT code", "energy_above_hull_meV_per_atom": 0, "magnetic_order": "none"}, "notes_on_the_results": {"notes": ["The band edges are HSE06's, by our DFT code, 5.1 eV apart. Aligned by the mean electrostatic potential, HSE06's valence-band top lies 0.71 eV below r²SCAN's, and its conduction-band bottom 0.37 eV above r²SCAN's, whose gap is 4.06 eV with the supercell's settings. These values leave out spin–orbit coupling, which hardly changes the ground state's gap. Unless it is said below, a deep level stays put while those edges move, so its depth changes by that edge's shift.", "The defect's levels aren't settled, since at a charge of −2 and −4 a run didn't finish or didn't settle.", "The study goes on without counting those runs of the defect, so none of the numbers below is settled. As the Fermi level rises through the gap, the defect's charge goes from +2 to +1, then −1, then −2, then −3, then −4. (+2/+1) lies 0.85 eV above the valence-band top and 4.30 eV below the conduction-band bottom. (+1/−1) lies 2.38 eV above the valence-band top and 2.77 eV below the conduction-band bottom. It takes more than one electron at once, but there the charge 0 lies 0.06 eV higher, so near that a negative U isn't shown. (−1/−2) lies 2.92 eV above the valence-band top and 2.23 eV below the conduction-band bottom. (−2/−3) lies 3.59 eV above the valence-band top and 1.56 eV below the conduction-band bottom. (−3/−4) lies 4.43 eV above the valence-band top and 0.72 eV below the conduction-band bottom.", "At a charge of −4, one O atom nearby moves 2.6 Å, and then has 1 O at 1.44 Å. At a charge of −3, with one unpaired electron and 94% of the atoms' spin on two O, one O atom nearby moves 2.5 Å, and then has 1 O at 1.34 Å. At a charge of −2, with two unpaired electrons and 96% of the atoms' spin on two O, one O atom nearby moves 1.5 Å, into the empty site, and then has 1 O at 1.23 Å, while 3 other O atoms move 0.7 to 0.9 Å. At a charge of −1, with one unpaired electron and 97% of the atoms' spin on three O, one O atom nearby moves 1.8 Å, into the empty site, and then has 2 O at 1.34 to 1.37 Å, while one other O atom moves 1.0 Å away from the site. At a charge of +1, with one unpaired electron and 98% of the atoms' spin on four O, one O atom nearby moves 1.7 Å, into the empty site, and then has 1 O at 1.28 Å, while one other O atom moves 1.5 Å, and 4 atoms have between them formed 2 O–O bonds of 1.29 Å.", "Formation energy, not settled: 5.72 eV with the Fermi level in mid-gap (2.69 eV at the valence-band top and −1.35 eV at the conduction-band bottom), under the conditions of growth that favour the defect most, with a chemical potential, counted from the element at 0 K, of −5.53 eV for Mo, in equilibrium with O₂ gas at 1000 K and 1 bar, solid Rb₈ThMo₆O₂₄ from the Materials Project and solid ThO₂ from the Materials Project. Under the conditions that favour it least, it costs 4.19 eV more. Where the energy is below zero, the defect would form until it had moved the Fermi level.", "At a charge of +1 the defect can capture an electron from the conduction-band bottom, which frees 2.71 eV. Its luminescence isn't settled, since its levels aren't, so these numbers are only for information. The atoms then move, by 5.5 amu^½ Å in mass-weighted distance, and give 1.65 eV to phonons, so the emission peaks at 1.06 eV. Of that relaxation, 0.34 eV is the correction for the cell's size, mostly for the ions' polarisation beyond it. The motion and its forces are only those within the cell. By the forces that set off that motion, the phonons' mean energy is 69 meV, and so the Huang–Rhys factor is 24. That makes the band 0.79 eV wide at half its height in the cold, and 0.85 eV at 300 K. The two states' parabolas cross 0.17 eV up, which is the classical barrier to capture without light. Any error in HSE06's gap passes into these energies. This capture is at the level (+1/0), 2.44 eV above the valence-band top and 2.71 eV below the conduction-band bottom. That isn't among the levels above, since the state at a charge of 0 misses being stable by 0.06 eV where it comes nearest. In that state, one O atom nearby moves 1.6 Å, into the empty site, and then has 2 O at 1.45 Å, while one other O atom moves 1.5 Å towards the site, and 4 atoms have between them formed 3 O–O bonds of 1.45 Å.", "At a charge of +2, −2 and −4 at least one starting structure didn't settle, or rearranged the whole cell, and is left out. It didn't settle on every site, so a lower one may have been missed. At a charge of −4 or above, the vacancy's holes can bond the anions around it in many ways. So further starting structures brought those anions together, or moved one towards the empty site. The most promising new structures, if any, were also relaxed in r²SCAN, and count where it finds them clearly lower. A still lower one isn't ruled out."], "on_the_method": {"known_error": "This sort of defect wasn't checked systematically, but donors' levels deeper than 0.1 eV were 0.4 eV from measured ones on average, and anion vacancies' 0.6 eV; formation energies were 0.5 eV off for Schottky and Frenkel pairs, nearly all in halides, and a like calculation of neutral oxygen vacancies was 0.8 eV off."}}, "run_times": {"this_property": ["Our DFT code, r²SCAN single point (50 atoms, 15 k-points): 12 s on 16 vCPUs (AMD EPYC).", "Our DFT code, HSE06 single point with band energies (50 atoms, 9 k-points, bands at 4 k-points): 6.1 min on 32 vCPUs (AMD EPYC).", "Our DFT code, r²SCAN single point with band energies (50 atoms, 36 k-points, bands at 4 k-points): 22 s on 16 vCPUs (AMD EPYC).", "Our DFT code, r²SCAN DFPT Γ-point phonons, permittivity and Born charges with their ground state (50 atoms, 15 k-points, further k-points of its own for the field's response): 4.4 min on 16 vCPUs (AMD EPYC).", "pydefect, finite-size charge corrections, 69 runs: 2 to 3 s each on 4 vCPUs, summing to 3.0 min.", "Its runs, timed or not, include those on the perfect crystal, and any on an element, but not those behind its hull of competing phases."]}}